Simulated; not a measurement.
{"formula": "K7LiSi8", "space_group": "Pa-3", "property": "electric field gradients and quadrupole couplings", "method": {"name": "r²SCAN", "program": "dft", "known_error": "In our tests on 74 crystals, 83 quadrupole couplings of various elements lay typically 10% from the measured ones, and within 25% four times in five, though small ones can be far off."}, "notes": ["The gradients are for atoms at rest. Vzz is the tensor's principal value of largest size. A coupling is the size of eQVzz/h, for the isotope's tabulated quadrupole moment Q (Stone, IAEA, INDC(NDS)-0833, 2021). A site's number counts its element's sites in the structure's order.", "The remaining notes are on the crystal's structure and ground state.", "The gap in r²SCAN is typically 20 to 30% too narrow, by our tests."], "caution": "Some of these results are doubtful; see the notes after them.", "values": {"sites": {"K1": {"Vzz_1e21_V_per_m2": -0.41, "asymmetry": 0.0, "isotope": "39K", "quadrupole_coupling_size_MHz": 0.597, "highest_NQR_line_MHz": 0.299}, "K2": {"Vzz_1e21_V_per_m2": -1.18, "asymmetry": 0.93, "isotope": "39K", "quadrupole_coupling_size_MHz": 1.71, "highest_NQR_line_MHz": 0.973}, "Li": {"Vzz_1e21_V_per_m2": -0.195, "asymmetry": 0.0, "Vzz_axis": "along ⟨111⟩", "isotope": "7Li", "quadrupole_coupling_size_MHz": 0.188, "highest_NQR_line_MHz": 0.094}, "Si1": {"Vzz_1e21_V_per_m2": -1.28, "asymmetry": 0.0}, "Si2": {"Vzz_1e21_V_per_m2": -1.22, "asymmetry": 0.51}}}, "structure": {"cell": {"a": 12.494}, "sites": [["K", "4a", 0, 0, 0], ["K", "24d", 0.0432, 0.226, 0.3107], ["Li", "4b", 0.5, 0.5, 0.5], ["Si", "8c", 0.3043, 0.3043, 0.3043], ["Si", "24d", 0.0534, 0.6983, 0.9318]], "relaxed_in": "r²SCAN", "starting_structure": "a calculated one from the Materials Project"}, "ground_state": {"method": "r²SCAN", "program": "dft", "energy_above_hull_meV_per_atom": 0, "magnetic_order": "none"}, "notes_on_the_results": {"notes": ["Among the atoms of Li, Vzz lies along 4 different directions.", "Where the asymmetry is near 1, Vzz's sign and axis say little."]}, "run_times": {"this_property": ["r²SCAN single point with electric field gradients (64 atoms, 3×3×3 k-mesh): 21 s on 16 vCPUs (AMD EPYC)."]}}